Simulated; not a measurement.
{"formula": "Y2Ni3Rh", "space_group": "R-3m", "property": "plasma frequency and Fermi velocity", "method": {"name": "r²SCAN", "program": "The DFT code and BoltzTraP2 26.3.1", "known_error": "In our tests on 28 metals, its plasma frequencies missed the measured ones by 13% in the median and were mostly too high, most of all in the magnets Fe and FeSn, at 1.7 and 2.6 times the measured."}, "notes": ["BoltzTraP2 interpolated the bands from 231 irreducible k-points. The sums over the Fermi surface are at 300 K, without spin–orbit coupling. The plasma frequency is Drude's, unscreened. All electrons are taken to have one mean free path λ, which isn't calculated. Correlations that make electrons heavier are left out."], "structure": {"cell": {"a": 5.027, "c": 12.917}, "sites": [["Y", "6c", 0, 0, 0.3776], ["Ni", "9d", 0.5, 0, 0.5], ["Rh", "3a", 0, 0, 0]], "relaxed_in": "r²SCAN", "starting_structure": "a calculated one from the Alexandria database"}, "values": {"plasma_frequency_eV": 3.7, "rms_fermi_velocity_1e5_m_per_s": 2.84, "resistivity_times_mean_free_path_1e-16_ohm_m2": 11.2, "lowest_plasma_frequency_eV": 3.69, "highest_plasma_frequency_eV": 3.7, "resistivity_times_mean_free_path_along_best_axis_1e-16_ohm_m2": 11.1, "resistivity_times_mean_free_path_along_worst_axis_1e-16_ohm_m2": 11.4}, "ground_state": {"method": "r²SCAN", "program": "dft", "energy_above_hull_meV_per_atom": 36, "magnetic_order": "none"}, "notes_on_the_results": {"notes": ["The plasma frequency is 3.70 eV in the ab plane and 3.69 along c, with a root mean square of 3.70. On their own k-mesh, these sums have 1.02 states per eV and atom at the Fermi level.", "The resistivity times λ is 11.1 × 10⁻¹⁶ Ω m² in the ab plane and 11.4 along c, with a harmonic mean of 11.2."]}, "run_times": {"this_property": ["r²SCAN single point with band energies, 3 runs (6 atoms, 448 k-points): from 10 s (bands at 85 k-points) to 22 s (bands at 320 k-points) on 4 vCPUs (AMD EPYC), summing to 48 s.", "BoltzTraP2, band interpolation and Boltzmann transport, 2 runs (6 atoms, 7 bands): 5 s (85 irreducible k-points) and 5 s (231 irreducible k-points) on 4 vCPUs (AMD EPYC).", "Together these used 3.9 vCPU-minutes."]}}